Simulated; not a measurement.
{"formula": "SmNiP", "space_group": "P6_3/mmc", "property": "electric field gradients and quadrupole couplings", "method": {"name": "r²SCAN", "program": "our DFT code", "known_error": "In our tests on 74 crystals, 83 quadrupole couplings of various elements lay typically 10% from the measured ones, and within 25% four times in five, though small ones can be far off."}, "notes": ["The gradients are for atoms at rest. Vzz is the tensor's principal value of largest size. A coupling is the size of eQVzz/h, for the isotope's tabulated quadrupole moment Q (Stone, IAEA, INDC(NDS)-0833, 2021). A site's number counts its element's sites in the structure's order.", "The gradient at Ni is less sure than the known error says. In our repeats of gradients over 0.3 × 10²¹ V/m² that passed our other checks, our DFT code's and VASP's sizes differed by over a quarter at 17 of 48 sites of Ni and 12 of 44 of Ir, against 4% of all others.", "In our tests on five metals of lanthanides with 4f in the core, each relaxed in both codes, our DFT code's and VASP's gradients at atoms other than the lanthanide and Pt differed by up to a quarter, and small ones and their asymmetries by more.", "Any hyperfine field from the 4f moments of Sm is left out.", "The remaining notes are on the crystal's structure and ground state.", "Sm is calculated as trivalent, with its 4f electrons held in the core, so their moment and levels are left out. Its PAW file is pslibrary's, regenerated with an added f projector that was set by agreement with VASP."], "caution": "Some of these results are doubtful; see the notes after them.", "values": {"sites": {"Sm1": {"Vzz_1e21_V_per_m2": null}, "Sm2": {"Vzz_1e21_V_per_m2": null}, "Ni": {"Vzz_1e21_V_per_m2": 5.84, "asymmetry": 0.0, "Vzz_axis": "along c", "isotope": "61Ni", "quadrupole_coupling_size_MHz": 22.9, "highest_NQR_line_MHz": 11.4}, "P": {"Vzz_1e21_V_per_m2": -0.75, "asymmetry": 0.0}}}, "structure": {"cell": {"a": 3.916, "c": 15.95}, "sites": [["Sm", "2a", 0, 0, 0], ["Sm", "2b", 0, 0, 0.25], ["Ni", "4f", "1/3", "2/3", 0.1261], ["P", "4f", "1/3", "2/3", 0.6243]], "relaxed_in": "r²SCAN", "starting_structure": "a calculated one from the Materials Project"}, "ground_state": {"method": "r²SCAN", "program": "our DFT code", "energy_above_hull_meV_per_atom": 7, "magnetic_order_without_4f_moments": "none"}, "notes_on_the_results": {"notes": ["In 10²¹ V/m², Vzz comes out as −3.65 (asymmetry 0.00) at Sm1 and −1.86 (asymmetry 0.00) at Sm2. That isn't given as a value, since the 4f electrons are frozen as a round shell, which leaves out their own gradient.", "By Löwdin's projections, Ni's d orbitals hold 8.90 electrons, and dxy + dx²−y² − (dxz + dyz)/2 − dz² is −0.08, with z along the axis of Vzz. These counts move charge from anions to cations, so they compare only between sites with like neighbours, and to about 0.03 electron. A positive imbalance makes Vzz more positive, but uneven p orbitals, which aren't counted, often outweigh it.", "At P, a coarser mesh of k-points may change the gradient by up to a quarter, or by 0.04 × 10²¹ V/m² where it is small.", "The remaining notes are on the crystal's structure and ground state.", "The crystal lies 7 meV per atom above another structure of this formula, in space group P6_3/mmc too but with its atoms arranged differently."]}, "run_times": {"this_property": ["Our DFT code, r²SCAN single point with electric field gradients (12 atoms, 1,024 k-points): 7 s on 16 vCPUs (AMD EPYC).", "Our DFT code, r²SCAN single point with electric field gradients (12 atoms, 676 k-points): 22 s on 4 vCPUs (AMD EPYC).", "Our DFT code, r²SCAN single point (12 atoms, 676 k-points): 32 s on 4 vCPUs (AMD EPYC).", "Together these used 5.5 vCPU-minutes."]}}